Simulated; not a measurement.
{"formula": "KZn2(BO3)Br2", "space_group": "R32", "property": "electric field gradients and quadrupole couplings", "method": {"name": "r²SCAN", "program": "dft", "known_error": "In our tests on 74 crystals, 83 quadrupole couplings of various elements lay typically 10% from the measured ones, and within 25% four times in five, though small ones can be far off."}, "notes": ["The gradients are for atoms at rest. Vzz is the tensor's principal value of largest size. A coupling is the size of eQVzz/h, for the isotope's tabulated quadrupole moment Q (Stone, IAEA, INDC(NDS)-0833, 2021).", "The remaining notes are on the crystal's structure and ground state.", "The gap in r²SCAN is typically 20 to 30% too narrow, by our tests."], "caution": "Some of these results are doubtful; see the notes after them.", "structure": {"cell": {"a": 4.967, "c": 28.367}, "sites": [["K", "3a", 0, 0, 0], ["Zn", "6c", 0, 0, 0.1917], ["B", "3b", 0, 0, 0.5], ["O", "9e", 0.7234, 0, 0.5], ["Br", "6c", 0, 0, 0.2763]], "relaxed_in": "r²SCAN", "starting_structure": "a calculated one from the Open Quantum Materials Database"}, "values": {"sites": {"K": {"Vzz_1e21_V_per_m2": 0.52, "asymmetry": 0.0, "isotope": "39K", "quadrupole_coupling_size_MHz": 0.757, "highest_NQR_line_MHz": 0.378}, "Zn": {"Vzz_1e21_V_per_m2": 1.68, "asymmetry": 0.0, "isotope": "67Zn", "quadrupole_coupling_size_MHz": 4.96, "highest_NQR_line_MHz": 1.49}, "B": {"Vzz_1e21_V_per_m2": 2.56, "asymmetry": 0.0, "isotope": "11B", "quadrupole_coupling_size_MHz": 2.51, "highest_NQR_line_MHz": 1.25}, "O": {"Vzz_1e21_V_per_m2": -6.34, "asymmetry": 0.88, "isotope": "17O", "quadrupole_coupling_size_MHz": 3.93, "highest_NQR_line_MHz": 1.06}, "Br": {"Vzz_1e21_V_per_m2": 20.2, "asymmetry": 0.0, "Vzz_axis": "along c (towards a neighbouring Zn)", "isotope": "79Br", "quadrupole_coupling_size_MHz": 151, "highest_NQR_line_MHz": 75.3}}}, "ground_state": {"method": "r²SCAN", "program": "dft", "energy_above_hull_meV_per_atom": 0, "magnetic_order": "none"}, "notes_on_the_results": {"notes": ["By Löwdin's projections, Br's p orbital along the axis of Vzz holds 1.81 electrons, and the two across it 1.96 each on average. These counts move charge from anions to cations, so they compare only between sites with like neighbours, and to about 0.03 electron. In our tests an imbalance of under 0.2 electron followed the gradient poorly.", "Where the asymmetry is near 1, Vzz's sign and axis say little."]}, "run_times": {"this_property": ["r²SCAN single point with electric field gradients (9 atoms, 242 k-points): 10 s on 4 vCPUs (AMD EPYC).", "r²SCAN single point (9 atoms, 242 k-points): 11 s on 4 vCPUs (AMD EPYC).", "Together these used 84 vCPU-seconds."]}}